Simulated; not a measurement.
{"series": "The hops that limit the travel of guests with a vacancy of N in wurtzite AlN, at the charge +1", "what_changes": "the guest", "about": "These values are gathered from the members' own records, and the series may have further members that aren't given here. A pair of members is compared in the methods that have both. The methods disagree on it if two put it in opposite orders, each by more than any stated margin, and it's otherwise too close to tell if one is within that margin. Signs are counted likewise. A percentage is null where the mean size is within the margin. Agreement between methods doesn't show that they're right.", "quantities": [{"quantity": "the migration volume, in Å³", "methods_and_checks": ["Plane-wave PAW DFT, from supercells' stresses, with each method on its own lattice. This kind missed its check against measurements. The main methods missed five measured migration volumes, all small, by 93% of their mean size on average. Only one was in a host with a gap, germanium, where r²SCAN has the right sign but over twice the size. No saddle's anisotropy was checked. A migration volume can depend on the supercell's size, mostly in oxides and Ge. In r²SCAN a larger supercell changed 13 of 77 migration volumes by over 10% and 0.5 Å³, with a median of 19% among those. Ten of them were among the 32 in oxides, and two among the five in Ge."], "members": [{"member": "As on a site of N paired with a vacancy of N", "note": "The atom that moves most is N.", "r²SCAN": 4.9, "HSE06": 4.9, "DD-r²SCAN": 5.0}, {"member": "P on a site of N paired with a vacancy of N", "note": "The atom that moves most is N.", "r²SCAN": 4.7, "HSE06": 4.6, "DD-r²SCAN": 4.8}], "agreement": {"margin": 0.7, "all methods": {"on_each_member's_sign": {"agree": 2, "disagree": 0}, "on_each_pair's_order": {"agree": 0, "disagree": 0, "too_close_to_tell": 1}}, "HSE06 against r²SCAN": {"on_each_member's_sign": {"agree": 2, "disagree": 0}, "on_each_pair's_order": {"agree": 0, "disagree": 0, "too_close_to_tell": 1}, "mean_difference": -0.05, "mean_absolute_difference_as_percent_of_the_mean_size": 1.0, "mean_absolute_difference_in_changes_between_members_as_percent_of_their_mean_size": null}, "DD-r²SCAN against r²SCAN": {"on_each_member's_sign": {"agree": 2, "disagree": 0}, "on_each_pair's_order": {"agree": 0, "disagree": 0, "too_close_to_tell": 1}, "mean_difference": 0.1, "mean_absolute_difference_as_percent_of_the_mean_size": 2.1, "mean_absolute_difference_in_changes_between_members_as_percent_of_their_mean_size": null}}}]}